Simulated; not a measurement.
{"formula": "Ni2Rh2Zn3", "space_group": "C2/m", "property": "orbital make-up of the electronic states", "method": {"name": "r²SCAN, with Löwdin's projections of the states", "program": "our DFT code", "known_error": "In our tests on 61 crystals, our DFT code and VASP agreed within 0.05 eV on a centre and 1 point on a share nine times in ten, but another choice of orbitals often changes a share by 10 to 60% of itself, and typically moves a centre by 0.1 eV, or by 0.3 for an early metal's d and 0.7 for a metal's p."}, "notes": ["Our DFT code projects the states on free atoms' orbitals, made orthogonal by Löwdin's method, and our own script averages over energy, so counts and shares are approximate.", "A shell's centre is the mean energy of the middle 80% of its filled states, over all its element's atoms, and its marks are the means around their 10% and 90% points. Its count includes its share of the bonds, so a formally empty shell has one too.", "In our tests against measurement (in arXiv:1505.05245 and arXiv:2007.11150), r²SCAN put the d states of Zn and Cd 1.6 to 3.2 eV too high.", "Energies are from the Fermi level, and states are counted down to −12 eV, or −17 for Zn 3d. A shell may have gaps between its marks, so its centre is a mean and needn't be a level. Weight in a distant band can pull a mark far out, and the centre too.", "Densities of states are of both spins, and are converged to about 5%, except beside narrow peaks and in dips. Those at the Fermi level are averaged over about 0.1 eV, so beside a steep edge they take in its tail.", "The rest of the states lies in shells that aren't named, such as most elements' outer s, or in no orbital, as between the atoms. Most metals' empty p shells aren't projected on, so their neighbours' counts and shares take in part of that weight."], "structure": {"cell": {"a": 7.822, "b": 3.86, "c": 5.946, "beta": 101.82}, "sites": [["Ni", "4i", 0.138, 0, 0.4331], ["Rh", "4i", 0.2966, 0, 0.8457], ["Zn", "2a", 0, 0, 0], ["Zn", "4i", 0.416, 0, 0.2948]], "relaxed_in": "r²SCAN", "starting_structure": "a calculated one from the Alexandria database"}, "values": {"filled_shells": {"Ni 3d": {"electrons_per_atom": 9.0, "centre_eV": -1.53, "lower_mark_eV": -3.2, "upper_mark_eV": -0.4}, "Rh 4d": {"electrons_per_atom": 8.7, "centre_eV": -2.31, "lower_mark_eV": -4.9, "upper_mark_eV": -0.5}, "Zn 3d": {"electrons_per_atom": 10.0, "centre_eV": -7.19, "lower_mark_eV": -7.6, "upper_mark_eV": -6.4}}, "states_at_the_fermi_level_per_eV_per_atom": 0.61, "mean_states_per_eV_per_atom_in_ranges_from_the_fermi_level": {"−1.5 to 0 eV": 1.51, "−0.3 to 0 eV": 1.25, "0 to 0.3 eV": 0.43, "0 to 1.5 eV": 0.41}, "shares_at_the_fermi_level_percent": {"Ni 3d": 45, "Rh 4d": 39, "Zn 3d": 1, "the rest": 15}, "states_at_the_fermi_level_per_eV_per_atom_of_its_element": {"Ni 3d": 0.97, "Rh 4d": 0.84, "Zn 3d": 0.016}}, "ground_state": {"method": "r²SCAN", "program": "our DFT code", "energy_above_hull_meV_per_atom": 109, "magnetic_order": "none"}, "notes_on_the_results": {"notes": ["Within 1.5 eV of the Fermi level the density of states, per eV and atom and averaged over about 0.1 eV, is highest (2.09) at −0.55 eV. Within 1.5 eV of the Fermi level it is lowest (0.29) at the upper end of that range."]}, "run_times": {"this_property": ["Our DFT code, r²SCAN single point with density of states (7 atoms, 600 k-points, 3,971-point k-mesh for the density of states): 25 s on 16 vCPUs (AMD EPYC)."]}}